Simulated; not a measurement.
{"formula": "Sr2Pd3ZnSb4", "space_group": "P-4m2", "property": "optical response and colour of a metal", "method": {"name": "r²SCAN", "program": "dft", "known_error": "In our tests on 21 metals, its reflectance near 633 nm missed the measured one by 4 percentage points in the median, but by 19 to 28 in copper, TiN and AuAl₂, and in an earlier test by 38 in VN."}, "notes": ["The spectrum is that of independent particles, without local fields or spin–orbit coupling. The free electrons' damping isn't calculated, but taken as 0.1 eV. The transitions between bands are smeared by 0.1 eV, and their lifetimes, which would smooth peaks and dips, are left out.", "A reflectance is a flat surface's at normal incidence, and the colour is that of its mirror reflection in daylight. They and ε are means over polarisations. The film is free-standing and has that mean ε, and the sunlight is AM1.5G. The sphere is far smaller than the wavelength, and a value for a range is a mean over photon energy. The dip is the lowest clear local minimum from 390 to 750 nm, and its place is only rough.", "The lowest plasmon is taken as the first energy at which ε₁ rises through zero with an ε₂ under 2, or under 5 if that zero is sharp. The strongest peak of energy loss can lie far higher. Over 8 eV ε₁ often grazes zero, so the plasmon can be many eV wide, and another zero could have counted. Its energy hasn't been tested against measurement."], "structure": {"cell": {"a": 4.612, "c": 11.13}, "sites": [["Sr", "2g", 0, 0.5, 0.2479], ["Pd", "1a", 0, 0, 0], ["Pd", "2g", 0, 0.5, 0.6279], ["Zn", "1b", 0.5, 0.5, 0], ["Sb", "1c", 0.5, 0.5, 0.5], ["Sb", "1d", 0, 0, 0.5], ["Sb", "2g", 0, 0.5, 0.866]], "relaxed_in": "r²SCAN", "starting_structure": "a calculated one from the Alexandria database"}, "values": {"unscreened_plasma_energy_of_free_electrons_eV": 3.69, "least_unscreened_plasma_energy_over_polarisations_eV": 2.51, "polarisation_of_plasmon_and_onset": "across c", "lowest_plasmon_eV": 13.11, "interband_onset_eV": null, "reflectance_percent": {"450 nm": 40, "550 nm": 33, "633 nm": 38, "650 nm": 39}, "permittivity_at_633_nm": {"ε1": 0.13, "ε2": 7.5}, "dip_in_reflectance": {"wavelength_nm": 550, "reflectance_percent": 33}, "interband_ε2": {"0.5 eV": 73, "0.75 eV": 34, "1 eV": 22, "1.25 eV": 17, "1.5 eV": 10, "2 eV": 7.2, "3 eV": 11, "5 eV": 8.3}, "colour_CIELAB": {"L*": 65, "a*": 5, "b*": -7, "C*": 9}, "sunlight_absorbed_by_an_opaque_piece_percent": 47, "daylight_through_a_10_nm_film_percent": 48, "width_of_hyperbolic_range_eV": 0.0, "absorption_of_a_small_sphere_in_water_um2_per_um3": {"400 to 700 nm": 19, "700 to 1350 nm": 9.9}, "mean_interband_ε2_from_800_to_2500_nm": 27}, "ground_state": {"method": "r²SCAN", "program": "dft", "energy_above_hull_meV_per_atom": 22, "magnetic_order": "none"}, "notes_on_the_results": {"notes": ["The free electrons' plasma energy is 3.69 eV (4.2 across c and 2.5 along c). The plasmon is given for light polarised across c, where the crystal conducts best. That polarisation's ε₁ first rises through zero at 2.08 eV, but with an ε₂ of 8.0 that is too damped to count as a plasmon. The lowest zero that is sharp, or has little loss, is the plasmon at 13.11 eV.", "Up to 8 eV, the mean ε₂ of the transitions between bands has a local peak of 11 at 2.8 eV. For light polarised across c, the ε₂ of the transitions between bands is already over 1 at 0.3 eV, the lowest energy that is looked at, so no onset is given. A clear window, in which it stays under 1 just above the plasmon, is looked for only where the plasmon lies under 5 eV.", "At 633 nm, by axis, ε is −1.1 + 8.1i across c and 2.7 + 6.3i along c. Depending on the polarisation, it reflects 42% across c and 29% along c, a contrast of 13 points.", "Between 0.5 and 5 eV, a small sphere of it in water absorbs with its most prominent peak at 1.83 eV, where its cross-section for each volume is 22 μm² per μm³ and ε is −3.0 + 8.1i for the polarisation that absorbs most. By 5 eV that cross-section has risen further, to 62. The sphere's plasmon needs ε₁ near −3.5 and a small ε₂.", "From 1.73 eV to 2.07 eV, ε₁ is negative for one polarisation and positive for another, and that is the widest of several such stretches. But to count as hyperbolic it has to be larger in size than ε₂ in both, and no such range is 0.05 eV wide. Within that stretch it comes nearest at 1.86 eV, where ε is −2.5 + 8.1i across c and 2.0 + 6.7i along c."]}, "run_times": {"this_property": ["r²SCAN single point with independent-particle optics (10 atoms, 256 k-points, 128-point k-mesh for the optics, 166 bands, k·p interpolation between the k-points): 2.1 min on 4 vCPUs (AMD EPYC)."]}}